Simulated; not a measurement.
{"formula": "K2BaPb4", "space_group": "C2/c", "property": "plasma frequency and Fermi velocity", "method": {"name": "r²SCAN", "program": "The DFT code and BoltzTraP2 26.3.1", "known_error": "In our tests on 28 metals, its plasma frequencies missed the measured ones by 13% in the median and were mostly too high, most of all in the magnets Fe and FeSn, at 1.7 and 2.6 times the measured."}, "caution": "Some of these results are doubtful; see the notes after them.", "values": {"plasma_frequency_eV": null, "rms_fermi_velocity_1e5_m_per_s": null, "resistivity_times_mean_free_path_1e-16_ohm_m2": null}, "structure": {"cell": {"a": 21.093, "b": 7.249, "c": 7.02, "beta": 95.08}, "sites": [["K", "8f", 0.1989, 0.0761, 0.1834], ["Ba", "4e", 0, 0.2754, 0.25], ["Pb", "8f", 0.0734, 0.222, 0.7779], ["Pb", "8f", 0.1479, 0.4765, 0.5217]], "relaxed_in": "r²SCAN", "starting_structure": "a calculated one from the Alexandria database"}, "ground_state": {"method": "r²SCAN", "program": "dft", "energy_above_hull_meV_per_atom": 17, "magnetic_order": "none"}, "notes_on_the_results": {"notes": ["The sums over the Fermi surface are at 300 K, without spin–orbit coupling. The plasma frequency is Drude's, unscreened. All electrons are taken to have one mean free path λ, which isn't calculated. Correlations that make electrons heavier are left out. The figures below failed a check, so they are only a guide, and aren't given as values.", "The plasma frequency is 2.31 eV along c, 0.50 along b and 0.41 normal to the bc plane, with a root mean square of 1.39. The root-mean-square velocity is 5.43 × 10⁵ m/s. On their own k-mesh, these sums have 0.095 states per eV and atom at the Fermi level.", "The resistivity times λ is 61.1 × 10⁻¹⁶ Ω m² along c, 742 along b and 1000 normal to the bc plane, with a harmonic mean of 160. A product of over 999 isn't given as a value, since it is only rough, and the k-mesh's noise can make it far too low.", "These figures aren't settled: between the two densest k-meshes that were used, the lowest, the middle and the highest plasma frequency differ by 0.40, 0.24 and 0.29 eV, and their root mean square by 9%.", "These figures fail our check of the slopes at some points, where the interpolated ones are about 24% too shallow.", "The remaining notes are on the crystal's structure and ground state.", "The ground state's bands, in r²SCAN, touch or overlap only slightly, and that functional can close a real gap."]}, "run_times": {"this_property": ["r²SCAN single point with band energies, 20 runs (14 atoms, 48 k-points): from 9 s (bands at 48 k-points) to 7.0 min (bands at 2,201 k-points) on 16 vCPUs, summing to 46 min.", "BoltzTraP2, band interpolation and Boltzmann transport, 5 runs (14 atoms): from 3 s (5 bands, 48 irreducible k-points) to 20 s (7 bands, 2,240 irreducible k-points) on 4 vCPUs, summing to 34 s.", "BoltzTraP2, band interpolation and Boltzmann transport, 2 runs (14 atoms): 3.5 min (6 bands, 6,161 irreducible k-points) and 10 min (7 bands, 13,208 irreducible k-points) on 32 vCPUs.", "Together these used 20 vCPU-hours."]}}